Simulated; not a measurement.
{"formula": "CoRuSb4", "space_group": "P2/m", "property": "orbital make-up of the electronic states", "method": {"name": "r²SCAN, with Löwdin's projections of the states", "program": "our DFT code", "known_error": "In our tests on 61 crystals, our DFT code and VASP agreed within 0.05 eV on a centre and 1 point on a share nine times in ten, but another choice of orbitals often changes a share by 10 to 60% of itself, and typically moves a centre by 0.1 eV, or by 0.3 for an early metal's d and 0.7 for a metal's p."}, "notes": ["Our DFT code projects the states on free atoms' orbitals, made orthogonal by Löwdin's method, and our own script averages over energy, so counts and shares are approximate.", "A shell's centre is the mean energy of the middle 80% of its filled states, over all its element's atoms, and its marks are the means around their 10% and 90% points. Its count includes its share of the bonds, so a formally empty shell has one too.", "Energies are from the valence-band top, and states are counted down to −12 eV, or −17 for Sb 5s and Sb 5p. A shell may have gaps between its marks, so its centre is a mean and needn't be a level. Weight in a distant band can pull a mark far out, and the centre too.", "The shares of the highest filled and the lowest empty state are means over any states that are degenerate with them. Those within 0.3 eV can differ, since a flatter band nearby can outweigh that state.", "The rest of the states lies in shells that aren't named, such as most elements' outer s, or in no orbital, as between the atoms. Most metals' empty p shells aren't projected on, so their neighbours' counts and shares take in part of that weight.", "These states are calculated without spin–orbit coupling, which would split Sb 5p, and could mix or swap the make-up of the band edges.", "The remaining notes are on the crystal's structure and ground state.", "r²SCAN puts the magnetic metals Cr, Fe and Co too low in energy beside many of their compounds, so one that has been made can seem unstable, most of all where that element is among its competing phases.", "The ground state's two gaps alone don't show whether spin–orbit coupling has inverted the bands.", "r²SCAN can choose the wrong magnetic order, or give one to a crystal that really has none."], "caution": "The crystal's structure or ground state is in some doubt; see the notes after the results.", "values": {"filled_shells": {"Ru 4d": {"electrons_per_atom": 7.6, "centre_eV": -2.43, "lower_mark_eV": -5.0, "upper_mark_eV": -1.0}, "Co 3d": {"electrons_per_atom": 8.1, "centre_eV": -1.68, "lower_mark_eV": -3.3, "upper_mark_eV": -0.6}, "Sb 5s": {"electrons_per_atom": 1.7, "centre_eV": -9.47, "lower_mark_eV": -11.7, "upper_mark_eV": -5.0}, "Sb 5p": {"electrons_per_atom": 3.2, "centre_eV": -3.34, "lower_mark_eV": -7.2, "upper_mark_eV": -1.0}}, "shares_within_0.3_eV_of_the_valence_band_top_percent": {"Co 3d": 54, "Sb 5p": 30, "Ru 4d": 11, "Sb 5s": 3, "the rest": 2}, "shares_within_0.3_eV_of_the_conduction_band_bottom_percent": {"Ru 4d": 46, "Sb 5p": 28, "Co 3d": 20, "Sb 5s": 4, "the rest": 2}, "shares_of_the_highest_filled_state_percent": {"Sb 5p": 76, "Co 3d": 17, "Sb 5s": 3, "the rest": 3}, "shares_of_the_lowest_empty_state_percent": {"Co 3d": 48, "Sb 5p": 32, "Ru 4d": 13, "Sb 5s": 5, "the rest": 2}}, "structure": {"cell": {"a": 5.803, "b": 3.277, "c": 6.558, "beta": 90.14}, "sites": [["Ru", "1a", 0, 0, 0], ["Co", "1h", 0.5, 0.5, 0.5], ["Sb", "2m", 0.1981, 0, 0.3646], ["Sb", "2n", 0.3177, 0.5, 0.852]], "relaxed_in": "r²SCAN", "starting_structure": "a guess, made by putting other elements into a known structure and scaling its cell"}, "ground_state": {"method": "r²SCAN", "program": "our DFT code", "energy_above_hull_meV_per_atom": 31, "magnetic_order": "antiferromagnetic"}, "notes_on_the_results": {"notes": ["The remaining notes are on the crystal's structure and ground state.", "In r²SCAN, a gap as narrow as this crystal's is often half the real one, or less."]}, "run_times": {"this_property": ["Our DFT code, r²SCAN single point with density of states (12 atoms, 5×5×5 k-mesh, 900-point k-mesh for the density of states, spin-polarised): 61 s on 16 vCPUs (AMD EPYC)."]}}